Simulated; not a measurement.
{"formula": "CaHfO3", "space_group": "P4/mbm", "property": "Bader charges", "method": {"name": "r²SCAN, with Bader's analysis of the density", "program": "our DFT code", "known_error": "In our tests on over 100 crystals, our DFT code's and VASP's mean charges of an element differed by 0.01 e in the median, and by about 0.3 e at most, in perchlorates, where our DFT code's match a calculation with all the electrons."}, "notes": ["A Bader charge is not an oxidation state: in a salt it's usually smaller, and in an alloy it also counts how the atoms share the space.", "Our own script averages the atoms' charges, and gives any maximum of the density on a bond between two like atoms of a non-metal or metalloid to those atoms.", "The values leave out spin–orbit coupling.", "The remaining notes are on the crystal's structure and ground state.", "The gap in r²SCAN is typically 20 to 30% too narrow, by our tests.", "With spin–orbit coupling a gap in r²SCAN is usually too narrow, so it needn't be nearer the real one than the gap without."], "caution": "The crystal's structure or ground state is in some doubt; see the notes after the results.", "values": {"mean_charges_e": {"Ca": 1.63, "Hf": 2.69, "O": -1.44}, "mean_basin_volumes_Å3": {"Ca": 12.6, "Hf": 9.6, "O": 14.2}}, "structure": {"cell": {"a": 5.623, "c": 4.099}, "sites": [["Ca", "2c", 0, 0.5, 0.5], ["Hf", "2a", 0, 0, 0], ["O", "2b", 0, 0, 0.5], ["O", "4g", 0.1765, 0.6765, 0]], "relaxed_in": "r²SCAN", "starting_structure": "a calculated one from the Alexandria database"}, "ground_state": {"method": "r²SCAN", "program": "our DFT code", "energy_above_hull_meV_per_atom": 71, "magnetic_order": "none"}, "notes_on_the_results": {"notes": ["The remaining notes are on the crystal's structure and ground state.", "The crystal lies 71 meV per atom above another structure of this formula, one from the Materials Project in space group Pnma."]}, "run_times": {"this_property": ["Our DFT code, r²SCAN single point with Bader charges (10 atoms, 300 k-points): 10 s on 4 vCPUs (AMD EPYC)."]}}